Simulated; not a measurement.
{"material": "VP2", "space_group": "C2/m (12)", "method": "Plane-wave PAW DFT in our DFT code, on a perfect, fully ordered crystal, which may really be disordered, or stable only at another pressure or temperature. The main method, r²SCAN, relaxed it at 0 K within its space group, and searched its primitive cell for a lower electronic or magnetic state. Its Fermi surface is in r²SCAN, PBEsol, LAK (the meta-GGA of Lebeda, Aschebrock and Kümmel) and HSE06, all from that structure and any moments, with no further search. Spin–orbit coupling is left out unless it's named. The interpolated bands were cut into sheets at a row of energies, for a thermal mean at 295 K, and Chambers's formula was summed over the electrons' semiclassical orbits on them, without magnetic breakdown. Except in any section on phonons, the scattering isn't calculated. Every state is assumed to have either the same mean free path λ or the same relaxation time, whose size then cancels from the weak-field Hall coefficient.", "definitions": "The Hall tensor R is that of E = (R B) × J, and is negative for electrons. Its mean is a third of its trace. The Hall density is 1/|eR|, from that mean, and counts the carriers only for a single round pocket. ρλ is the resistivity times an equal path, and its mean is that of the mean conductivity. The Hall mobility is the size of the mean R over the mean resistivity, so in an anisotropic metal it mixes directions. It's left out where the anisotropy is extreme, or puts it above the mobility for every choice of axes. The ballistic conductance is per area of the named plane. x lies along a, y in the plane of a and b, and z at right angles to both.", "tests": "Our tests, as shares of a Hall tensor's largest component (or of 0.5e-10 m³/C, if that is more), for assumed scattering: in the main method, finer meshes and sheets moved about 4,000 metals' tensors at 0 K by a median 0.3%, about one in 100 by over 10%, and the worst by 56%. Our own sum over the triangles stands in for the orbits where the usual sheets failed, where ρλ differs over tenfold between directions, or where the tensors at 0 and 295 K lie very far apart. In PBEsol, VASP with BoltzTraP2 repeated 131 cells of up to 8 atoms within a median 2.5% for equal paths and 5% for equal times, though a tenth were over about 20% off, and the worst 73%. The finer settings moved the mean transverse magnetoresistance at 100 T nm by a median 0.3% of itself and up to 20%, where it's over 0.001%. HSE06's k-mesh is twice as coarse as the others', and neither it nor the phonons' meshes were tested.", "lab_check": "Our Hall coefficients missed their lab check, which was fixed beforehand for equal paths. In 15 nonmagnetic compounds at room temperature, two of them silicides and none an aluminide, the main method's differed from the measured ones by a median 59%, with one sign wrong, and 5 of 14 elements' signs were wrong too. For equal times the compounds' differed by 57%, with no sign wrong. With the phonons' own scattering they differed by 39%, with no sign wrong, in the 14 that gave a value. Most of the measurements are of films or were read off figures, and three doubtful ones were left out. Other studies of three of our worst misses, which we looked for only afterwards, differ from those used by up to tenfold and lie nearer to ours, so these figures may overstate our errors up to twofold.", "series": ["Crystals in C2/m with 2+2 P and 2 X in the primitive cell: Hall coefficients"], "doubts": ["Some of these results are doubtful; see the notes after them."], "with_the_phonons'_scattering": {"method": "The linearised Boltzmann equation was solved at 295 K, at each functional's own 0 K lattice and without spin–orbit coupling, with harmonic phonons and their couplings from density-functional perturbation theory. It leaves out thermal expansion, anharmonicity, defects and all other scattering. The mean free path is ρλ over the resistivity, averaged over three axes.", "by_method": {"r²SCAN": {"Hall_coefficient_1e-10_m3_C": {"xx": -177.0, "xz": 32.9, "yy": -33.2, "zx": 129.0, "zz": -34.0, "mean": -81.3}, "resistivity_uohm_cm": {"xx": 124.0, "xz": 3.75, "yy": 108.0, "zx": 3.75, "zz": 34.3, "mean": 64.3}, "mean_free_path_nm": 14.1, "Hall_mobility_cm2_V_s": 130.0, "cell_lengths_A": [8.409, 3.112, 7.157]}}, "the_resistivity's_lab_check": "This method missed its lab check. At room temperature the main method differed from the measured phonon-limited resistivities of 10 compounds by a factor of 1.6 on average (7 too low). Studies of one compound can differ by 70%. It differed from 16 less certain values, most of which include defects' resistance, by a factor of 1.9 on average (15 too low)."}, "Hall_coefficient_at_295_K_for_assumed_scattering_1e-10_m3_C": {"r²SCAN": {"equal_mean_free_paths": {"xx": -74.2, "xz": 4.84, "yy": 1.66, "zx": 15.9, "zz": 59.2, "mean": -4.48}, "equal_relaxation_times": {"xx": -136.0, "xz": 15.1, "yy": -22.5, "zx": 57.0, "zz": 0.072, "mean": -52.7}}, "PBEsol": {"equal_mean_free_paths": {"xx": -42.2, "xz": 1.36, "yy": -7.52, "zx": 8.83, "zz": 30.3, "mean": -6.46}, "equal_relaxation_times": {"xx": -64.3, "xz": -0.386, "yy": -15.7, "zx": 7.24, "zz": 9.06, "mean": -23.6}}, "LAK": {"equal_mean_free_paths": {"xx": -86.7, "xz": 6.34, "yy": 5.48, "zx": 15.4, "zz": 73.2, "mean": -2.66}, "equal_relaxation_times": {"xx": -157.0, "xz": 17.6, "yy": -25.0, "zx": 65.6, "zz": -3.88, "mean": -62.0}}, "HSE06": {"equal_mean_free_paths": {"xx": -118.0, "xz": 1.0, "yy": 20.4, "zx": -35.0, "zz": 141.0, "mean": 14.6}, "equal_relaxation_times": {"xx": -243.0, "xz": 16.6, "yy": -45.0, "zx": 88.2, "zz": -40.0, "mean": -109.0}}}, "its_mean_for_equal_paths": {"sign": "The methods disagree on its sign.", "range_across_methods_1e-10_m3_C": 21.1, "as_percent_of_their_mean_size": 300.0, "equal_times_give_the_opposite_sign_in": ["HSE06"]}, "from_that_mean": {"PBEsol": {"sign": "as of electrons", "Hall_density_1e22_per_cm3": 0.966, "Hall_density_per_atom": 0.132, "Hall_mobility_for_each_nm_of_path_cm2_V_s": 0.761}}, "by_band_in_r²SCAN_for_equal_paths": {"about": "The bands near the Fermi level, upwards in energy, but for those with next to no part. Two that a screw axis sticks together on a face of the zone count as one.", "bands": [{"percent_of_the_conductivity": 0.6, "part_of_the_mean_Hall_coefficient_1e-10_m3_C": 2.09}, {"percent_of_the_conductivity": 46.1, "part_of_the_mean_Hall_coefficient_1e-10_m3_C": 59.4}, {"percent_of_the_conductivity": 53.3, "part_of_the_mean_Hall_coefficient_1e-10_m3_C": -65.9}]}, "magnetoresistance": {"about": "The rise of the resistivity in a field, in % and to no finer than 0.001, for equal paths. It depends only on the field times the path. A mean is over fields and currents along x, y and z. These values have no lab check.", "transverse_mean": {"r²SCAN": {"100 T nm": 4.4, "1000 T nm": 100.0}, "PBEsol": {"100 T nm": 4.3, "1000 T nm": 110.0}, "LAK": {"100 T nm": 4.2, "1000 T nm": 99.0}, "HSE06": {"100 T nm": 5.4, "1000 T nm": 130.0}}, "longitudinal_mean": {"r²SCAN": {"100 T nm": 1.5, "1000 T nm": 22.0}, "PBEsol": {"100 T nm": 1.5, "1000 T nm": 24.0}, "LAK": {"100 T nm": 1.4, "1000 T nm": 20.0}, "HSE06": {"100 T nm": 2.0, "1000 T nm": 22.0}}, "in_r²SCAN_at_100_T_nm": {"field along x": {"current along x": 1.9, "current along y": 7.6, "current along z": 6.7}, "field along y": {"current along x": 2.4, "current along y": 1.4, "current along z": 2.6}, "field along z": {"current along x": 3.6, "current along y": 3.2, "current along z": 1.1}}}, "Fermi_surface": {"r²SCAN": {"rho_lambda_1e-16_ohm_m2": {"xx": 131.0, "xz": 3.46, "yy": 125.0, "zx": 3.46, "zz": 68.9, "mean": 99.5}, "mean_speed_1e5_m_s": 3.15, "ballistic_conductance_1e15_S_m2": {"(001)": 0.0914, "(100)": 0.0721, "(010)": 0.0626, "(110)": 0.0647, "(101)": 0.0875, "(011)": 0.0731, "(111)": 0.0768}}, "PBEsol": {"rho_lambda_1e-16_ohm_m2": {"xx": 101.0, "xz": 5.99, "yy": 103.0, "zx": 5.99, "zz": 64.4, "mean": 85.0}, "mean_speed_1e5_m_s": 2.78, "ballistic_conductance_1e15_S_m2": {"(001)": 0.101, "(100)": 0.0849, "(010)": 0.078, "(110)": 0.0786, "(101)": 0.0968, "(011)": 0.0855, "(111)": 0.0881}}, "LAK": {"rho_lambda_1e-16_ohm_m2": {"xx": 146.0, "xz": 1.01, "yy": 128.0, "zx": 1.01, "zz": 70.6, "mean": 104.0}, "mean_speed_1e5_m_s": 3.35, "ballistic_conductance_1e15_S_m2": {"(001)": 0.0886, "(100)": 0.0685, "(010)": 0.0598, "(110)": 0.0624, "(101)": 0.0852, "(011)": 0.0707, "(111)": 0.0746}}, "HSE06": {"rho_lambda_1e-16_ohm_m2": {"xx": 326.0, "xz": -13.5, "yy": 185.0, "zx": -13.5, "zz": 90.2, "mean": 153.0}, "mean_speed_1e5_m_s": 4.26, "ballistic_conductance_1e15_S_m2": {"(001)": 0.067, "(100)": 0.0455, "(010)": 0.0392, "(110)": 0.0421, "(101)": 0.0636, "(011)": 0.0503, "(111)": 0.0536}}}, "at_0_K": {"Hall_coefficient_1e-10_m3_C": {"r²SCAN": {"equal_mean_free_paths": {"xx": -79.3, "xz": 2.98, "yy": 27.9, "zx": 10.3, "zz": 95.5, "mean": 14.7}, "equal_relaxation_times": {"xx": -194.0, "xz": 28.3, "yy": -20.7, "zx": 112.0, "zz": -7.91, "mean": -74.4}}, "PBEsol": {"equal_mean_free_paths": {"xx": -55.6, "xz": 4.62, "yy": 13.1, "zx": 13.8, "zz": 44.4, "mean": 0.642}, "equal_relaxation_times": {"xx": -126.0, "xz": 16.9, "yy": -6.61, "zx": 59.3, "zz": 3.12, "mean": -43.3}}, "LAK": {"equal_mean_free_paths": {"xx": -90.2, "xz": 5.6, "yy": 26.9, "zx": 9.12, "zz": 93.3, "mean": 10.0}, "equal_relaxation_times": {"xx": -200.0, "xz": 25.7, "yy": -25.6, "zx": 100.0, "zz": -14.4, "mean": -80.2}}, "HSE06": {"equal_mean_free_paths": {"xx": -110.0, "xz": -2.57, "yy": 55.8, "zx": -53.7, "zz": 117.0, "mean": 21.1}, "equal_relaxation_times": {"xx": -297.0, "xz": 22.8, "yy": -47.5, "zx": 157.0, "zz": -65.2, "mean": -137.0}}}, "largest_change_of_a_component_with_finer_meshes_and_sheets_in_r²SCAN": {"equal_mean_free_paths": {"1e-10_m3_C": 0.27, "percent_of_the_largest_component": 0.3}, "equal_relaxation_times": {"1e-10_m3_C": 0.35, "percent_of_the_largest_component": 0.2}}}, "copper_calculated_likewise": {"Hall_coefficient_at_295_K_1e-10_m3_C": {"with_the_phonons'_scattering": {"r²SCAN": -0.399, "PBEsol": -0.389, "RPBE": -0.477}, "equal_mean_free_paths": {"r²SCAN": -0.357, "PBEsol": -0.358, "LAK": -0.35, "HSE06": -0.375}, "equal_relaxation_times": {"r²SCAN": -0.452, "PBEsol": -0.453, "LAK": -0.444, "HSE06": -0.472}}, "transverse_magnetoresistance_at_100_T_nm_percent": {"r²SCAN": 0.027, "PBEsol": 0.027, "LAK": 0.027, "HSE06": 0.028}}, "structure_in_r²SCAN": {"conventional_cell": {"lengths_A": [8.4092, 3.1123, 7.1575], "angles_deg": [90.0, 119.22, 90.0]}, "primitive_vectors_A": [[4.2046, -1.5562, 0.0], [4.2046, 1.5562, 0.0], [-3.4939, 0.0, 6.2467]], "fractional_sites": [["V", 0.1564, 0.1564, 0.1983], ["V", 0.8436, 0.8436, 0.8017], ["P", 0.1428, 0.1428, 0.5303], ["P", 0.8572, 0.8572, 0.4697], ["P", 0.3992, 0.3992, 0.0967], ["P", 0.6008, 0.6008, 0.9033]]}, "notes_on_the_results": {"doubts": ["In HSE06 its Fermi surface is small, so a slight shift of its bands or slight doping could change these values greatly.", "For a field along at least one axis, the Hall coefficient's sign depends on the scattering.", "In r²SCAN its bands' parts of the mean Hall coefficient for equal paths nearly cancel, so unequal scattering could change even its sign."]}, "run_times": ["r²SCAN relaxation of the crystal, with a search for lower electronic states, in our DFT code (6 atoms): 244 s on 32 vCPUs (Intel Xeon).", "r²SCAN Fermi sheets at 295 K, with their orbits in a magnetic field, in our DFT code (6 atoms): 98 s on 16 vCPUs (Intel Xeon).", "r²SCAN Fermi sheets at 0 K, with their orbits in a magnetic field, in our DFT code, 2 runs (6 atoms): 40 to 101 s each on 16 vCPUs (AMD EPYC 9755, Intel Xeon).", "PBEsol Fermi sheets at 295 K, with their orbits in a magnetic field, in our DFT code (6 atoms): 209 s on 16 vCPUs (Intel Xeon).", "PBEsol Fermi sheets at 0 K, with their orbits in a magnetic field, in our DFT code (6 atoms): 32 s on 16 vCPUs (Intel Xeon).", "LAK Fermi sheets at 295 K, with their orbits in a magnetic field, in our DFT code (6 atoms): 86 s on 16 vCPUs (AMD EPYC).", "LAK Fermi sheets at 0 K, with their orbits in a magnetic field, in our DFT code (6 atoms): 22 s on 16 vCPUs (AMD EPYC).", "HSE06 Fermi sheets at 295 K, with their orbits in a magnetic field, in our DFT code (6 atoms): 136 s on 16 vCPUs (AMD EPYC).", "HSE06 Fermi sheets at 0 K, with their orbits in a magnetic field, in our DFT code (6 atoms): 127 s on 16 vCPUs (AMD EPYC 9755).", "r²SCAN phonons and their Hall coefficient, in our DFT code (6 atoms): 13,649 s on 32 vCPUs (AMD EPYC)."]}